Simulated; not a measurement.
{"formula": "C16H14BrNO2S2", "space_group": "P-1", "property": "refractive index and optical absorption", "method": {"name": "r²SCAN+rVV10 by independent particles, moved to HSE06's gap, without excitons, local fields, phonons or spin–orbit coupling", "program": "dft", "known_error": "In our tests on three crystals of molecules or rare-gas atoms the refractive index was 6 to 9% too high, partly because their relaxed cells are denser than the measured ones."}, "notes": ["Local fields, which are strong in a molecule or a molecular ion, would lower the index most along its bonds, and can halve the birefringence, though they hardly changed a carbonate's.", "The onsets rest on HSE06's gap, which is too narrow in such crystals, and leave out excitons, which lower a real edge and so take back much of that error, or reverse it. In our two tests, that gap lay 0.3 and 0.4 eV above the measured edge of absorption.", "Coordinates of k are in the reciprocal axes of the conventional cell.", "The remaining notes are on the crystal's structure and ground state.", "In a crystal of molecules, the gap in r²SCAN+rVV10 was typically 35 to 45% narrower than by G₀W₀ in our tests."], "caution": "Some of these results are doubtful; see the notes after them.", "values": {"refractive_index_at_long_wavelengths": 1.85, "electronic_permittivity": 3.41, "refractive_index_at_589_nm": 1.93, "refractive_index_at_589_nm_by_polarisation": {"at 50° from c": 1.77, "at 33° from b": 1.96, "at 36° from a": 2.06}, "birefringence_at_long_wavelengths": 0.217, "birefringence_at_589_nm": 0.29, "abbe_number": 10, "onset_of_direct_absorption_at_1_per_μm_eV": 2.95, "onset_above_band_gap_eV": 0.08, "onset_of_direct_absorption_at_10_per_μm_eV": 3.07, "direct_absorption_at_589_nm_per_μm": 0, "efficiency_of_an_ideal_solar_cell_0.5_μm_thick_by_direct_absorption_percent": 4.2}, "structure": {"cell": {"a": 6.519, "b": 7.452, "c": 16.809, "alpha": 84.56, "beta": 82.79, "gamma": 83.15}, "sites": [["C", "2i", 0.0045, 0.4597, 0.3794], ["C", "2i", 0.0865, 0.4462, 0.8174], ["C", "2i", 0.0993, 0.4722, 0.1484], ["C", "2i", 0.1861, 0.7228, 0.843], ["C", "2i", 0.2489, 0.5576, 0.8119], ["C", "2i", 0.2713, 0.807, 0.0121], ["C", "2i", 0.3047, 0.8738, 0.8465], ["C", "2i", 0.3093, 0.9148, 0.6474], ["C", "2i", 0.3173, 0.2817, 0.405], ["C", "2i", 0.3403, 0.8595, 0.5696], ["C", "2i", 0.3544, 0.2282, 0.3273], ["C", "2i", 0.4104, 0.7263, 0.4182], ["C", "2i", 0.4341, 0.9368, 0.7822], ["C", "2i", 0.4508, 0.9166, 0.2111], ["C", "2i", 0.4582, 0.8715, 0.7004], ["C", "2i", 0.4736, 0.2394, 0.4571], ["H", "2i", 0.0626, 0.6411, 0.6495], ["H", "2i", 0.0904, 0.5447, 0.3334], ["H", "2i", 0.1033, 0.312, 0.7961], ["H", "2i", 0.1174, 0.4578, 0.5861], ["H", "2i", 0.1497, 0.7204, 0.0096], ["H", "2i", 0.2482, 0.5255, 0.1399], ["H", "2i", 0.2191, 0.8939, 0.5307], ["H", "2i", 0.2368, 0.2615, 0.2867], ["H", "2i", 0.2437, 0.8707, 0.0687], ["H", "2i", 0.2738, 0.6632, 0.4468], ["H", "2i", 0.3685, 0.8708, 0.403], ["H", "2i", 0.4072, 0.518, 0.7868], ["H", "2i", 0.4248, 0.7299, 1.0079], ["H", "2i", 0.4738, 0.6612, 0.3638], ["O", "2i", 0.1398, 0.3753, 0.436], ["O", "2i", 0.4282, 0.3012, 0.5305], ["N", "2i", 0.3554, 0.7941, 0.2118], ["S", "2i", 0.0759, 0.2618, 0.1207], ["S", "2i", 0.2646, 0.991, 0.934], ["Br", "2i", 0.0545, 0.0529, 0.6802]], "relaxed_in": "r²SCAN+rVV10", "starting_structure": "a measured one from the Crystallography Open Database"}, "ground_state": {"method": "r²SCAN+rVV10", "program": "dft", "energy_above_hull_meV_per_atom": 296, "magnetic_order": "none"}, "notes_on_the_results": {"notes": ["Every transition is moved up by 0.74 eV, which makes the least direct gap 2.94 eV, as in HSE06. The band gap in HSE06 is 2.87 eV, and without phonons nothing is absorbed between the two.", "The transition across r²SCAN+rVV10's least direct gap, at the zone-boundary point k = (0.5, 0.5, 0.5), is forbidden or nearly so: its Kane energy 2|p|²/m is under 0.01 eV. The first transition at that point whose mean Kane energy is 1 eV or more lies 1.89 eV higher.", "Some polarisation reaches 1 per μm at 2.94 eV, but from 3.32 to 3.47 eV none does, and only at 4.35 eV do they all. The first polarisation lies at 21° from c and the last at 34° from a, 63° apart. In between, the strongest absorption falls back to 0.00 per μm, at 3.40 eV.", "Up to 10 eV, the mean ε₂, smoothed by 0.1 eV, has 5 peaks, of which the lowest in energy and the most prominent are 0.95 at 3.1 eV, 3.2 at 3.6 eV, 2.4 at 4.6 eV and 2.7 at 5.7 eV.", "Sunlight (AM1.5G) offers 2.6 mA/cm² above the band gap of 2.87 eV, of which a film 500 nm thick on a mirror, with no reflection at its front, absorbs 1.8 by direct transitions. With only the radiative loss of a perfect absorber with that gap, a film's efficiency would be 4.2%.", "A weaker band lies below the main absorption, and the onset at 1 per μm may be either's."]}, "run_times": {"this_property": ["HSE06 single point with band energies (72 atoms, 12 k-points, bands at 6 k-points): 76 s on 32 vCPUs (Intel Xeon).", "r²SCAN+rVV10 single point with independent-particle optics (72 atoms, 24 k-points, 12-point k-mesh for the optics, 299 bands, k·p interpolation between the k-points): 85 s on 16 vCPUs (Intel Xeon).", "r²SCAN+rVV10 single point with independent-particle optics (72 atoms, 24 k-points, 1 k-point for the optics, 96 empty bands): 23 s on 16 vCPUs (AMD EPYC).", "Together these used 69 vCPU-minutes."]}}